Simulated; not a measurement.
{"formula": "Y2In3Si2", "space_group": "C2/m", "property": "relaxed structure and formation energy", "method": {"name": "r²SCAN", "program": "dft", "known_error": "On alloys and other crystals with few anions or none in our tests, it missed measured formation enthalpies by 0.05 eV per atom and volumes by 1.5% on average. Its competing phases and elements may have used any of our builds. Put on one zero, their energies agreed within 0.13 meV per atom in nine of ten, but about one magnetic run in fifty ended in another state."}, "notes": ["A learned potential took the relaxation's first steps, and DFT finished it. No distortion of lower symmetry was looked for, except any that an order of spins or orbitals brings, so the crystal may be unstable against one.", "The hull is built from a list of measured and predicted phases of these elements, in the same method. Most of those were relaxed by a learned potential and then loosely by DFT, which in a few left the potential's cell as it was.", "In our tests the cohesive energies of 22 transition metals missed by 0.4 eV per atom on average, and a compound carries its elements' errors in proportion.", "The states at the Fermi level are averaged over about 0.1 eV.", "A label such as In1 counts that element's sites, in the structure's order.", "The formation energy is relative to hcp Y (ferromagnetic in r²SCAN, unlike the real metal; the moments lower that metal by about 40 meV per Y atom), tetragonal In and diamond Si.", "Our list of phases has no other structure of this formula, so none was compared."], "values": {"formation_energy_eV_per_atom": -0.515, "energy_above_hull_meV_per_atom": 63, "cohesive_energy_eV_per_atom": 4.05, "band_gap_eV": 0.0, "states_at_fermi_level_per_eV_per_atom": 0.27, "unenhanced_sommerfeld_coefficient_mJ_per_K2_per_mol_of_atoms": 0.64, "density_g_per_cm3": 6.15, "volume_Å3_per_atom": 22.31, "magnetic_order": "none", "dimensions_of_bonding": 3, "is_polar": false, "nearest_neighbours_Å": {"Si–Si": 2.32, "In–Si": 2.78, "Y–Si": 2.99}, "neighbours": {"Y": "5 Si (2 at 2.99, 1 at 3.01 and 2 at 3.18 Å) and 7 In at 3.24 to 3.59 Å", "In1": "2 Si at 3.01 Å, 6 In (2 at 3.23 and 4 at 3.27 Å) and 4 Y at 3.24 Å", "In2": "2 Si at 2.78 Å (100° apart), 5 In (2 at 3.07, 1 at 3.23 and 2 at 3.27 Å) and 5 Y (2 at 3.30, 1 at 3.37 and 2 at 3.59 Å)", "Si": "1 Si at 2.32 Å, 3 In (2 at 2.78 and 1 at 3.01 Å) and 5 Y (2 at 2.99, 1 at 3.01 and 2 at 3.18 Å)"}, "shortest_distances_of_other_pairs_Å": {"Y–Y": 3.81}, "lowest_mixture_of_other_formulas": [{"formula": "YIn3", "space_group": "Pm-3m", "share_of_atoms": 0.571, "formation_energy_eV_per_atom": -0.528, "structure_is_from": "the Materials Project"}, {"formula": "Y3Si5", "space_group": "P-62c", "share_of_atoms": 0.381, "formation_energy_eV_per_atom": -0.725, "structure_is_from": "our own calculations"}, {"formula": "Si", "share_of_atoms": 0.048}], "energy_above_that_mixture_meV_per_atom": 63}, "structure": {"cell": {"a": 10.644, "b": 4.254, "c": 7.012, "beta": 100.33}, "sites": [["Y", "4i", 0.3789, 0, 0.67], ["In", "2a", 0, 0, 0], ["In", "4i", 0.3055, 0, 0.1499], ["Si", "4i", 0.092, 0, 0.6177]], "relaxed_in": "r²SCAN", "before_relaxation": {"source": "a calculated one from the Alexandria database", "space_group": "C2/m", "cell": {"a": 10.67, "b": 4.263, "c": 7.064, "beta": 100.37}, "sites": [["Y", "4i", 0.3793, 0, 0.6681], ["In", "2a", 0, 0, 0], ["In", "4i", 0.3048, 0, 0.1515], ["Si", "4i", 0.0928, 0, 0.6163]]}}, "notes_on_the_results": {"notes": ["The relaxed crystal is itself among the listed phases, one built by analogy with a form of Y₂Al₃Si₂.", "No moments survive from a start with parallel spins."]}, "run_times": {"relaxation_and_ground_state": ["The learned potential PET-MAD, first guess at the structure, which DFT may not use (7 atoms): 11 s on 4 vCPUs (AMD EPYC).", "r²SCAN single point, 3 runs (7 atoms): from 8 s (200 k-points, light settings) to 11 s (200 k-points, spin-polarised, light settings) on 4 vCPUs (AMD EPYC), summing to 29 s.", "r²SCAN single point (7 atoms, 576 k-points): 8 s on 16 vCPUs (AMD EPYC).", "r²SCAN relaxation, 2 runs (7 atoms): 11 s (288 k-points, 6 steps) and 12 s (576 k-points, 4 steps) on 16 vCPUs (AMD EPYC).", "r²SCAN single point with band energies (7 atoms, 300 k-points, bands at 424 k-points): 9 s on 16 vCPUs (AMD EPYC).", "Together these used 13 vCPU-minutes."]}}